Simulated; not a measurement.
{"formula": "Y4Ga6Al7", "space_group": "Im-3m", "property": "optical response and colour of a metal", "method": {"name": "r²SCAN", "program": "dft", "known_error": "In our tests on 21 metals, its reflectance near 633 nm missed the measured one by 4 percentage points in the median, but by 19 to 28 in copper, TiN and AuAl₂, and in an earlier test by 38 in VN."}, "notes": ["The spectrum is that of independent particles, without local fields or spin–orbit coupling. The free electrons' damping isn't calculated, but taken as 0.1 eV. The transitions between bands are smeared by 0.1 eV, and their lifetimes, which would smooth peaks and dips, are left out.", "A reflectance is a flat surface's at normal incidence, and the colour is that of its mirror reflection in daylight. They and ε are means over polarisations. The film is free-standing and has that mean ε, and the sunlight is AM1.5G. The sphere is far smaller than the wavelength, and a value for a range is a mean over photon energy.", "The lowest plasmon is taken as the first energy at which ε₁ rises through zero with an ε₂ under 2, or under 5 if that zero is sharp. The strongest peak of energy loss can lie far higher. Over 8 eV ε₁ often grazes zero, so the plasmon can be many eV wide, and another zero could have counted. Its energy hasn't been tested against measurement."], "structure": {"cell": {"a": 8.647}, "sites": [["Y", "8c", 0.25, 0.25, 0.25], ["Ga", "12e", 0.31, 0, 0], ["Al", "2a", 0, 0, 0], ["Al", "12d", 0.25, 0, 0.5]], "relaxed_in": "r²SCAN", "starting_structure": "a calculated one from the Alexandria database"}, "values": {"unscreened_plasma_energy_of_free_electrons_eV": 4.25, "lowest_plasmon_eV": 14.49, "interband_onset_eV": null, "reflectance_percent": {"450 nm": 68, "550 nm": 69, "633 nm": 72, "650 nm": 72}, "permittivity_at_633_nm": {"ε1": -17, "ε2": 34}, "interband_ε2": {"0.5 eV": 127, "0.75 eV": 48, "1 eV": 46, "1.25 eV": 46, "1.5 eV": 45, "2 eV": 32, "3 eV": 14, "5 eV": 6.8}, "plasmonic_quality_−ε1/ε2_at_633_nm": 0.5, "colour_CIELAB": {"L*": 87, "a*": 0, "b*": 2, "C*": 2}, "sunlight_absorbed_by_an_opaque_piece_percent": 31, "daylight_through_a_10_nm_film_percent": 14, "absorption_of_a_small_sphere_in_water_um2_per_um3": {"400 to 700 nm": 11, "700 to 1350 nm": 3.1}, "mean_interband_ε2_from_800_to_2500_nm": 55}, "ground_state": {"method": "r²SCAN", "program": "dft", "energy_above_hull_meV_per_atom": 30, "magnetic_order": "none"}, "notes_on_the_results": {"notes": ["The mean ε₁ first rises through zero at 1.27 eV, but with an ε₂ of 47 that is too damped to count as a plasmon. The lowest zero that is sharp, or has little loss, is the plasmon at 14.49 eV.", "The mean ε₂ of the transitions between bands is already over 1 at 0.3 eV, the lowest energy that is looked at, so no onset is given. A clear window, in which it stays under 1 just above the plasmon, is looked for only where the plasmon lies under 5 eV.", "The absorption of a small sphere of it in water has no strong, clear peak between 0.5 and 5 eV, but rises to 76 μm² per μm³ by 5 eV. The sphere's plasmon needs ε₁ near −3.5 and a small ε₂."]}, "run_times": {"this_property": ["r²SCAN single point with independent-particle optics (17 atoms, 6×6×6 k-mesh, 187 bands, k·p interpolation between the k-points): 68 s on 4 vCPUs (AMD EPYC)."]}}